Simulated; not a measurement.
{"formula": "Ag3Zn2Al6", "space_group": "R-3m", "property": "Bader charges", "method": {"name": "r²SCAN, with Bader's analysis of the density", "program": "our DFT code", "known_error": "In our tests on over 100 crystals, our DFT code's and VASP's mean charges of an element differed by 0.01 e in the median, and by about 0.3 e at most, in perchlorates, where our DFT code's match a calculation with all the electrons."}, "notes": ["Sites are numbered by element in the order of the structure's list, and are given only where an element's atoms differ by 0.05 e or more.", "A Bader charge is not an oxidation state: in a salt it's usually smaller, and in an alloy it also counts how the atoms share the space.", "Our own script averages the atoms' charges, and gives any maximum of the density on a bond between two like atoms of a non-metal or metalloid to those atoms.", "Electrons between the atoms, as in an electride, count as an atom's unless the density has a maximum there."], "values": {"mean_charges_e": {"Ag": -0.7, "Zn": -0.53, "Al": 0.53}, "charges_of_unlike_sites_e": {"Al1": 0.63, "Al2": 0.25, "Al3": 0.7}, "mean_basin_volumes_Å3": {"Ag": 19.5, "Zn": 17.4, "Al": 13.8}}, "structure": {"cell": {"a": 2.896, "c": 72.821}, "sites": [["Ag", "3a", 0, 0, 0], ["Ag", "6c", 0, 0, 0.2719], ["Zn", "6c", 0, 0, 0.455], ["Al", "6c", 0, 0, 0.0921], ["Al", "6c", 0, 0, 0.182], ["Al", "6c", 0, 0, 0.3641]], "relaxed_in": "r²SCAN", "starting_structure": "a calculated one from the Alexandria database"}, "ground_state": {"method": "r²SCAN", "program": "our DFT code", "energy_above_hull_meV_per_atom": 35, "magnetic_order": "none"}, "run_times": {"this_property": ["Our DFT code, r²SCAN single point with Bader charges (11 atoms, 625 k-points): 34 s on 4 vCPUs (AMD EPYC)."]}}